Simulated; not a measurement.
{"formula": "ZrMn6Fe6", "space_group": "Cm", "property": "magnetic moments under pressure", "method": {"name": "r²SCAN, from cells of slightly less and more volume with the shape and atoms relaxed, at 0 K", "program": "dft", "known_error": "In our tests of r²SCAN on three strongly magnetic metals, the net moment's fall with pressure was within 12% of the measured one in two of them, but three times too small in YFe₂, and in 29 crystals whose d ln m/d ln V was 1 or more, another meta-GGA found no magnetic order in half, and typically differed by a factor of two in the rest."}, "notes": ["r²SCAN can give V, Cr or Mn moments that are too large, or that the real metal lacks, and may then make it far too soft. In one test, on ten metals in which a third or more of the atoms were of those elements and had at least 1 μB, three bulk moduli were 24 to 43% below the measured ones, and the rest within 18%.", "The remaining notes are on the crystal's structure and ground state.", "r²SCAN puts the magnetic metals Cr, Fe and Co too low in energy beside many of their compounds, so one that has been made can seem unstable, most of all where that element is among its competing phases.", "r²SCAN can give a metal moments that are too large, or that the real one lacks, and can choose the wrong order.", "r²SCAN's large moments on Mn made several metals' volumes over 5% too large in our tests."], "structure": {"cell": {"a": 12.17, "b": 4.795, "c": 8.518, "beta": 134.39}, "sites": [["Zr", "2a", 0, 0, 0], ["Mn", "2a", 0.0159, 0, 0.3801], ["Mn", "2a", 0.0172, 0, 0.6688], ["Mn", "2a", 0.366, 0, 0.3833], ["Mn", "2a", 0.5151, 0, 0.2359], ["Mn", "2a", 0.5159, 0, 0.8232], ["Mn", "2a", 0.6505, 0, 0.6677], ["Fe", "2a", 0.2978, 0, 0.8148], ["Fe", "2a", 0.7273, 0, 0.2433], ["Fe", "4b", 0.2617, 0.2503, 0.0249], ["Fe", "4b", 0.2654, 0.2553, 0.5313]], "relaxed_in": "r²SCAN", "starting_structure": "a calculated one from the Alexandria database"}, "values": {"log_moment_slope_with_log_volume": 0.82, "hydrostatic_bulk_modulus_GPa": 113}, "ground_state": {"method": "r²SCAN", "program": "dft", "energy_above_hull_meV_per_atom": 71, "magnetic_order": "ferrimagnetic"}, "notes_on_the_results": {"notes": ["With 2% less and more volume (steps of 0.02 in ln V), and the shape and atoms relaxed, in the same magnetic order, the pressure changes by +2.35 and −2.18 GPa, which is a bulk modulus of 113 GPa. Each 1% of volume changes a by 0.33%, b by 0.32% and c by 0.32%, and the angles too.", "The integral of the spin density's size, which is 3.02 μB per atom, changes by −1.70% when squeezed and by +1.60% when stretched, so d ln m/d ln V is 0.82. The net moment changes by −0.214 and +0.195 μB per formula unit.", "The remaining notes are on the crystal's structure and ground state.", "The crystal's relaxation began in space group Immm with 13 atoms in the primitive cell, and didn't keep that symmetry."]}, "run_times": {"this_property": ["r²SCAN relaxation in a fixed cell, 7 runs (13 atoms, 540 k-points, spin-polarised): from 93 s (5 steps) to 5.9 min (6 steps) on 16 vCPUs, summing to 21 min."]}}